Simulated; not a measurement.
{"formula": "BN", "space_group": "F-43m", "property": "Seebeck coefficient against doping and temperature", "of": {"carriers": "electrons"}, "method": {"name": "Boltzmann equation at a constant relaxation time, on HSE06's bands with spin–orbit coupling, as our own script fitted them to its levels and r²SCAN's", "program": "The DFT code and BoltzTraP2 26.3.1", "known_error": "In our only tests with gaps over 1 eV in r²SCAN, on three oxides and TiCoSb, whose gaps reach 2.2 eV, it fell short of all 14 measured coefficients, typically by a third."}, "notes": ["BoltzTraP2 interpolated the bands from 261 k-points that symmetry leaves distinct, and misses further points near the edges by about 2 meV.", "Each mass is that of one parabolic band with as many electrons and the same conductivity or Seebeck coefficient.", "While one sign of carrier conducts, the coefficient depends on how the relaxation time changes with energy, and not on its length. The second set of values has scattering in proportion to the density of states, which in doped crystals missed measurements by more, nearly always falling short, and sometimes had the wrong sign.", "The highest power factor is sought among the dopings of 10¹⁷ to 10²¹ per cm³ that give the coefficient the carriers' own sign, and leave the Fermi level within 0.5 eV of the gap.", "Doping only moves the Fermi level in the static crystal's bands, which is crude at 10²¹ per cm³. Phonon drag and polarons are left out, and whether the crystal can be so doped or so heated isn't calculated.", "The remaining notes are on the crystal's structure and ground state.", "The measured crystal that matches it was made under high pressure, and may be only metastable at normal pressure.", "A real form can lie above another if it is made at high pressure or temperature. DFT can also misrank two forms, as r²SCAN puts rutile above anatase, and hcp Co above bcc.", "The gap in r²SCAN is typically 20 to 30% too narrow, by our tests."], "values": {"net_doping_per_cm3": [1e+18, 1e+19, 1e+20, 1e+21], "seebeck_coefficient_microvolt_per_K": {"300 K": [-473, -278, -109, -26], "600 K": [-563, -366, -179, -52], "900 K": [-616, -418, -226, -76]}, "seebeck_coefficient_with_scattering_by_density_of_states_microvolt_per_K": {"300 K": [-425, -233, -78, -16], "600 K": [-516, -320, -140, -32], "900 K": [-569, -372, -183, -49]}, "conductivity_over_relaxation_time_1e18_per_ohm_m_s": {"300 K": [0.076, 0.76, 7.5, 70], "600 K": [0.075, 0.75, 7.4, 70], "900 K": [0.074, 0.74, 7.3, 70]}, "fermi_level_above_the_conduction_band_bottom_eV": {"300 K": [-0.08, -0.01, 0.08, 0.41], "600 K": [-0.21, -0.09, 0.06, 0.4], "900 K": [-0.36, -0.18, 0.02, 0.4]}, "conductivity_mass_in_electron_masses": {"300 K": [0.37, 0.37, 0.38, 0.4], "600 K": [0.38, 0.38, 0.38, 0.4], "900 K": [0.38, 0.38, 0.38, 0.41]}, "seebeck_mass_in_electron_masses": {"300 K": [0.85, 0.85, 0.86, 0.88], "600 K": [0.86, 0.86, 0.86, 0.88], "900 K": [0.86, 0.86, 0.86, 0.88]}, "highest_power_factor_over_relaxation_time_1e10_W_per_m_K2_s": {"300 K": 9.0, "600 K": 25, "900 K": 46}, "doping_at_that_power_factor_per_cm3": {"300 K": 7e+19, "600 K": 2e+20, "900 K": 4e+20}, "seebeck_coefficient_at_that_power_factor_microvolt_per_K": {"300 K": -130, "600 K": -131, "900 K": -131}, "gap_of_these_bands_eV": 5.79}, "structure": {"cell": {"a": 3.61}, "sites": [["B", "4a", 0, 0, 0], ["N", "4c", 0.25, 0.25, 0.25]], "relaxed_in": "r²SCAN", "starting_structure": "a measured one from the Crystallography Open Database"}, "ground_state": {"method": "r²SCAN", "program": "dft", "energy_above_hull_meV_per_atom": 59, "magnetic_order": "none"}, "notes_on_the_results": {"notes": ["The bands are r²SCAN's, corrected by a fit to HSE06's own levels at 70 k-points. Near the edges the fit misses a point that is left out of it by about 1 meV, on average.", "The bands have a gap of 5.79 eV, against a gap of 5.00 eV in r²SCAN with spin–orbit coupling.", "Within 0.3 eV of their bottom, the conduction bands have minima at X (3 valleys). Valleys with a barrier of under 15 meV between them count as one.", "The remaining notes are on the crystal's structure and ground state.", "The crystal lies 59 meV per atom above another structure of this formula, a measured one (COD 9008997) in space group P6_3/mmc, whose strongest bonds, judged by their lengths, form layers."]}, "run_times": {"this_property": ["r²SCAN+SOC single point with band energies, 4 runs (2 atoms, 9×9×9 k-mesh): from 2 s (bands at 84 k-points) to 4 s (bands at 120 k-points) on 4 vCPUs, summing to 11 s.", "Gaussian-process model of a hybrid's correction to the bands, 3 runs: 1 s each on 4 vCPUs (AMD EPYC), summing to 3 s.", "HSE06+SOC single point with band energies, 2 runs (2 atoms, 432 k-points, light settings): 44 s (bands at 20 k-points) and 48 s (bands at 28 k-points) on 16 vCPUs (AMD EPYC).", "BoltzTraP2, band interpolation and Boltzmann transport (2 atoms, 8 bands, 261 irreducible k-points): 16 s on 4 vCPUs (AMD EPYC).", "BoltzTraP2, band interpolation and search for valleys (2 atoms, 8 bands, 261 irreducible k-points): 14 s on 4 vCPUs (AMD EPYC).", "Together these used 27 vCPU-minutes."]}}